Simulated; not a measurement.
{"formula": "BaMg(CO3)2", "space_group": "R-3c", "property": "Seebeck coefficient against doping and temperature", "of": {"carriers": "holes"}, "method": {"name": "Boltzmann equation at a constant relaxation time, on r²SCAN's bands with spin–orbit coupling", "program": "The DFT code and BoltzTraP2 26.3.1", "known_error": "In our only tests with gaps over 1 eV in r²SCAN, on three oxides and TiCoSb, whose gaps reach 2.2 eV, it fell short of all 14 measured coefficients, typically by a third. Our checks add no k-points between the lines that a note describes, so a value can occasionally be off by several times what they show, above all where many bands cross near an edge, as in a supercell."}, "notes": ["Each mass is that of one parabolic band with as many holes and the same conductivity or Seebeck coefficient.", "The values without an axis are for grains of all orientations side by side.", "While one sign of carrier conducts, the coefficient depends on how the relaxation time changes with energy, and not on its length. The second set of values has scattering in proportion to the density of states, which in doped crystals missed measurements by more, nearly always falling short, and sometimes had the wrong sign.", "Doping only moves the Fermi level in the static crystal's bands, which is crude at 10²¹ per cm³. Phonon drag and polarons are left out, and whether the crystal can be so doped or so heated isn't calculated.", "The remaining notes are on the crystal's structure and ground state.", "The gap in r²SCAN is typically 20 to 30% too narrow, by our tests."], "caution": "Some of these results are doubtful; see the notes after them.", "values": {"net_doping_per_cm3": [1e+18, 1e+19, 1e+20, 1e+21], "seebeck_coefficient_microvolt_per_K": {"300 K": [629, 431, 239, 84], "600 K": [722, 523, 327, 148], "900 K": [775, 576, 379, 190]}, "seebeck_coefficient_with_scattering_by_density_of_states_microvolt_per_K": {"300 K": [581, 383, 193, 47], "600 K": [665, 467, 271, 93], "900 K": [714, 516, 318, 130]}, "seebeck_coefficient_by_axis_microvolt_per_K": {"a": {"300 K": [631, 433, 241, 86], "600 K": [725, 527, 330, 151], "900 K": [778, 580, 383, 194]}, "c": {"300 K": [617, 419, 226, 66], "600 K": [696, 497, 301, 115], "900 K": [740, 542, 344, 152]}}, "conductivity_over_relaxation_time_1e18_per_ohm_m_s": {"300 K": [0.01, 0.1, 1.0, 9.5], "600 K": [0.0095, 0.095, 0.94, 8.7], "900 K": [0.0083, 0.083, 0.82, 7.6]}, "conductivity_over_relaxation_time_by_axis_1e18_per_ohm_m_s": {"a": {"300 K": [0.013, 0.14, 1.3, 13], "600 K": [0.013, 0.13, 1.2, 12], "900 K": [0.011, 0.11, 1.1, 10]}, "c": {"300 K": [0.0042, 0.042, 0.41, 3.3], "600 K": [0.0033, 0.033, 0.32, 2.6], "900 K": [0.0025, 0.025, 0.25, 2.1]}}, "fermi_level_below_the_valence_band_top_eV": {"300 K": [-0.12, -0.06, 0.0, 0.12], "600 K": [-0.31, -0.19, -0.06, 0.09], "900 K": [-0.51, -0.34, -0.15, 0.05]}, "conductivity_mass_in_electron_masses": {"300 K": [2.7, 2.7, 2.7, 3.0], "600 K": [3.0, 3.0, 3.0, 3.2], "900 K": [3.4, 3.4, 3.4, 3.7]}, "seebeck_mass_in_electron_masses": {"300 K": [2.9, 2.9, 2.9, 2.9], "600 K": [2.9, 2.9, 2.9, 3.0], "900 K": [2.9, 2.9, 2.9, 2.9]}, "highest_power_factor_over_relaxation_time_1e10_W_per_m_K2_s": {"300 K": 7.5, "600 K": 19, "900 K": 28}, "doping_at_that_power_factor_per_cm3": {"300 K": 4e+20, "600 K": 1e+21, "900 K": 1e+21}, "seebeck_coefficient_at_that_power_factor_microvolt_per_K": {"300 K": 137, "600 K": 148, "900 K": 190}, "gap_of_these_bands_eV": 4.99}, "structure": {"cell": {"a": 5.025, "c": 33.491}, "sites": [["Ba", "6a", 0, 0, 0.25], ["Mg", "6b", 0, 0, 0], ["C", "12c", 0, 0, 0.1306], ["O", "36f", 0.0418, 0.482, 0.2962]], "relaxed_in": "r²SCAN", "starting_structure": "a calculated one from the Materials Project"}, "ground_state": {"method": "r²SCAN", "program": "dft", "energy_above_hull_meV_per_atom": 1, "magnetic_order": "none"}, "notes_on_the_results": {"notes": ["The bands have a gap of 4.99 eV, against a gap of 4.98 eV without spin–orbit coupling.", "Within 0.3 eV of their top, the valence bands have maxima at Γ (one valley), at the zone-boundary point k = (0, 0, 1.5) (one valley, 0.05 eV lower), at Γ (one valley, 0.17 eV lower) and at the zone-boundary point k = (0, 0, 1.5) (one valley, 0.28 eV lower). Here k is in the reciprocal axes of the conventional cell. Valleys with a barrier of under 15 meV between them count as one. Where two bands cross, the interpolation can make the crossing look like a valley.", "The sums count the calculated bands' states within 1.2 eV of the band edges, with BoltzTraP2's limit on the Fermi function's argument (fd._FD_XMAX) set to 60. For the second set, our script finds the mean squared velocity at each energy in bins of 0.005 meV, on up to eight randomly shifted k-meshes.", "BoltzTraP2 interpolated the bands from 271 k-points that symmetry leaves distinct, and misses further points near the edges by about 2 meV. The crystal's lattice planes lie up to 11.2 Å apart, so each k-point near a band edge was put on a line of 16 across the zone, at right angles to those planes. As a check, the sums were repeated with lines of half as many, and with a Fourier series that is smoother from one line to the next, each time with other random shifts. That changes the given tables of Seebeck coefficients and conductivities by 2% or less, with a coefficient's size taken as at least 86 μV/K and at most 500.", "The highest power factor is sought among the dopings of 10¹⁷ to 10²¹ per cm³ that give the coefficient the carriers' own sign, and leave the Fermi level within 0.5 eV of the gap. At 600 and 900 K it is still rising at one of those limits."]}, "run_times": {"this_property": ["r²SCAN+SOC single point with band energies, 2 runs (20 atoms, 49 k-points): 16 s (bands at 28 k-points) and 20 s (bands at 43 k-points) on 16 vCPUs (AMD EPYC).", "r²SCAN+SOC single point with band energies (20 atoms, 49 k-points, bands at 230 k-points): 86 s on 16 vCPUs (Intel Xeon).", "BoltzTraP2, band interpolation and Boltzmann transport, 3 runs (20 atoms, 9 bands): from 14 s (139 irreducible k-points) to 19 s (271 irreducible k-points) on 4 vCPUs (AMD EPYC), summing to 50 s.", "BoltzTraP2, band interpolation and search for valleys (20 atoms, 9 bands, 47 irreducible k-points): 3 s on 4 vCPUs (AMD EPYC).", "Together these used 36 vCPU-minutes."]}}